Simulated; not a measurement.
{"formula": "ZnS2", "space_group": "Pa-3", "property": "relaxed structure and ground state", "method": {"name": "vdW-DF3-opt2", "program": "VASP 6.6.1", "in_general": "The crystal is relaxed with density functional theory in VASP, a plane-wave PAW code, using vdW-DF3-opt2, a nonlocal van der Waals functional, with spin. DFT starts from a learned potential's guess (PET-MAD or PET-OMat) where that lies near the starting structure, and from the starting structure too where the guess goes far. A few collinear magnetic orders are tried wherever a moment survives, and the relaxation keeps the starting symmetry unless such an order lowers it. All this is at 0 K, for perfectly ordered crystals, without zero-point energy, spin–orbit coupling or a Hubbard U. VASP gives the energies, forces and stresses, and our own optimiser moves the atoms and the cell, with the stress corrected for the finite cutoff."}, "structure": {"cell": {"a": 5.944}, "sites": [["Zn", "4a", 0, 0, 0], ["S", "8c", 0.3984, 0.3984, 0.3984]], "relaxed_in": "vdW-DF3-opt2", "starting_structure": "a calculated one from the Materials Project", "before_relaxation": {"space_group": "Pa-3", "cell": {"a": 5.945}, "sites": [["Zn", "4a", 0, 0, 0], ["S", "8c", 0.3998, 0.3998, 0.3998]]}}, "values": {"volume_Å3_per_atom": 17.5, "density_g_per_cm3": 4.1, "formation_energy_eV_per_atom": -0.47, "band_gap_eV": 1.35, "least_direct_gap_eV": 1.61, "magnetic_order": "none"}, "notes_on_the_results": {"notes": ["Relaxed ZnS₂: space group Pa-3, 12 atoms in the primitive cell, 17.50 Å³ per atom, 4.10 g/cm³", "Neighbours: Zn has 6 S at 2.52 Å [ZnS₆ octahedron, angles 87 to 93°]. S has 1 S at 2.09 Å and 3 Zn at 2.52 Å.", "Formation energy: −0.470 eV per atom, from hcp Zn (space group P6_3/mmc) and orthorhombic S₈ (space group Fddd).", "Magnetism: no moments survive from a start with parallel spins.", "Band gap (vdW-DF3-opt2): 1.35 eV, indirect, from Γ to a point near k = (0.23, 0.23, 0.23). The least direct gap is 1.61 eV, at Γ. Here k is in the reciprocal axes of the conventional cell."]}, "run_times": {"this_calculation": ["VASP, vdW-DF3-opt2 single point, 2 runs (12 atoms): 28 s (3×3×3 k-mesh, spin-polarised, light settings) and 36 s (5×5×5 k-mesh) on 16 vCPUs (Intel Xeon).", "The learned potential PET-OMat, finite-difference Hessian to precondition DFT's relaxation (12 atoms): 11 s on 4 vCPUs (AMD EPYC).", "VASP, vdW-DF3-opt2 relaxation (12 atoms, 3×3×3 k-mesh, 3 steps): 47 s on 16 vCPUs (Intel Xeon).", "VASP, vdW-DF3-opt2 single point with band energies (12 atoms, 54 k-points, bands at 41 k-points): 62 s on 16 vCPUs (Intel Xeon).", "Together these used 47 vCPU-minutes."]}}